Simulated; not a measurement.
{"material": "amorphous Si₅₆La₃₀Al₁₄ oxide", "family": "silicate, aluminate and oxynitride glasses", "design": {"Al": 14, "Mg": 0, "Sr": 0, "La": 30, "Y": 0, "Sc": 0, "Ta": 0, "Ti": 0, "nitrogen": 0}, "nominal_atomic_percent": {"Si": 20.14, "La": 10.79, "Al": 5.04, "O": 64.03}, "method": "A learned potential (a NEP fitted to r²SCAN) cooled 16 melts of about 402 atoms from 3760 K at 7 K/ps in LAMMPS. Anions were kept from pairing in the melts, and any percentage of N in the name is of the anions. The densities and neighbours are the potential's, at 300 K, over the 16 that stayed amorphous. The mean coordination counts the anions around a cation, which lie within 2.4 Å of Al, 3.2 Å of La and 2.1 Å of Si. The neighbours are counted in the same way. The rest are means over small cells, which the potential quenched faster. r²SCAN in the DFT code relaxed the atoms without spin, in a cell whose volume the potential had set, and HSE06 was run on the result. A gap lies between a cell's highest filled and lowest empty levels at Γ, so tail and defect states count. The formation energy is from the elements' crystals and O₂ and N₂ molecules, with no correction. The quench is many orders of magnitude faster than any real melt's, and the glass has no hydrogen or pores, so a deposited film may be denser or lighter. This composition may crystallise or unmix when it is really melted.", "check_against_measurements": {"summary": "This method's density was compared with 56 measurements on bulk silicate, aluminate and oxynitride glasses, of which 23 were new after the potential's last refit. It was 4% low on average and 11% low at worst, in the only glass with Ta, and a change between two glasses was off by 3.7% (root mean square). Only one glass had Ti, and every one with nitrogen also had Mg, Sr, Sc, Y or La. The number density is the same quantity over the known mean mass, so it has the same errors. No deposited film was compared, and nor was any gap, formation energy or coordination number.", "properties": {"density": {"bar": "met", "least_change_taken_as_resolved": "8%"}, "number density": {"bar": "met", "least_change_taken_as_resolved": "8%"}}}, "density_g_per_cm3": {"mean": 3.654, "standard_error": 0.01}, "atoms_per_nm3": {"mean": 68.21, "standard_error": 0.194}, "mean_coordination": {"mean": 4.945, "standard_error": 0.008}, "formation_energy_ev_per_atom": {"mean": -3.199, "standard_error": 0.01}, "r2scan_gap_ev": {"mean": 4.445, "standard_error": 0.077}, "hse06_gap_ev": {"mean": 5.706, "standard_error": 0.096}, "each_glass_density_g_per_cm3": [3.708, 3.679, 3.642, 3.703, 3.622, 3.693, 3.606, 3.635, 3.632, 3.691, 3.642, 3.614, 3.628, 3.624, 3.617, 3.721], "neighbours": {"Al": {"O": {"number": 4.13, "distance_angstrom": 1.778}}, "La": {"O": {"number": 7.084, "distance_angstrom": 2.578}}, "Si": {"O": {"number": 4.003, "distance_angstrom": 1.632}}}, "small_cells": {"asked": 6, "relaxed": 6, "with_hse06": 6, "whose_relaxation_ended_early": 0, "with_crystalline_order": 0}, "run_times": ["a learned potential's quench at 7 K/ps in LAMMPS, 4 melts to a run, 4 runs (398 to 403 atoms): 3,530 to 3,688 s each on 4 vCPUs (AMD EPYC).", "a learned potential's quench of 6 small cells in LAMMPS (78 atoms): 297 s on 4 vCPUs (AMD EPYC).", "r²SCAN relaxation, 6 runs (78 to 83 atoms): 19 to 92 s each on 16 vCPUs (AMD EPYC, Intel Xeon).", "r²SCAN single point, 6 runs (78 to 83 atoms): 6 to 11 s each on 16 vCPUs (AMD EPYC, Intel Xeon).", "HSE06 single point, 6 runs (78 to 83 atoms): 13 to 23 s each on 16 vCPUs (AMD EPYC, Intel Xeon)."]}